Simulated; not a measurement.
{"formula": "Sb5O7I", "space_group": "P2_1/c", "property": "relaxed structure and ground state", "method": {"name": "HSE06", "program": "VASP 6.6.1", "in_general": "The crystal is relaxed with density functional theory in VASP, a plane-wave PAW code, using HSE06, a hybrid functional with a quarter of exact exchange at short range, with spin. DFT starts from a learned potential's guess (PET-MAD or PET-OMat) where that lies near the starting structure, and from the starting structure too where the guess goes far. A few collinear magnetic orders are tried wherever a moment survives, and the relaxation keeps the starting symmetry unless such an order lowers it. All this is at 0 K, for perfectly ordered crystals, without zero-point energy, spin–orbit coupling, a Hubbard U or long-range dispersion forces. VASP gives the energies, forces and stresses, and our own optimiser moves the atoms and the cell, with the stress corrected for the finite cutoff."}, "structure": {"cell": {"a": 7, "b": 13.308, "c": 13.77, "beta": 122.2}, "sites": [["Sb", "4e", 0.0603, 0.2352, 0.099], ["Sb", "4e", 0.3331, 0.2439, 0.438], ["Sb", "4e", 0.3196, 0.565, 0.0733], ["Sb", "4e", 0.3309, 0.5595, 0.5731], ["Sb", "4e", 0.3439, 0.7388, 0.2538], ["O", "4e", 0.0206, 0.614, 0.494], ["O", "4e", 0.1041, 0.6792, 0.0391], ["O", "4e", 0.3427, 0.2519, 0.5885], ["O", "4e", 0.41, 0.6641, 0.4969], ["O", "4e", 0.4419, 0.6418, 0.7106], ["O", "4e", 0.4706, 0.6272, 0.002], ["O", "4e", 0.4865, 0.1432, 0.2823], ["I", "4e", 0.0528, 0.0067, 0.7312]], "relaxed_in": "HSE06", "starting_structure": "a measured one from the Crystallography Open Database", "before_relaxation": {"space_group": "P2_1/c", "cell": {"a": 6.772, "b": 12.726, "c": 13.392, "beta": 120.1}, "sites": [["Sb", "4e", 0.0404, 0.2379, 0.0939], ["Sb", "4e", 0.3243, 0.2419, 0.4316], ["Sb", "4e", 0.3278, 0.5523, 0.0819], ["Sb", "4e", 0.3326, 0.5504, 0.5758], ["Sb", "4e", 0.3494, 0.7447, 0.2619], ["O", "4e", 0.0258, 0.6164, 0.5074], ["O", "4e", 0.0916, 0.6661, 0.0389], ["O", "4e", 0.3351, 0.2486, 0.5853], ["O", "4e", 0.4076, 0.6659, 0.4989], ["O", "4e", 0.4617, 0.6346, 0.7175], ["O", "4e", 0.4736, 0.62, 0.0048], ["O", "4e", 0.4847, 0.141, 0.2787], ["I", "4e", 0.0305, 0.0048, 0.746]]}}, "values": {"volume_Å3_per_atom": 20.87, "density_g_per_cm3": 5.19, "formation_energy_eV_per_atom": -1.185, "magnetic_order": "none"}, "measured": ["Measured at an unlisted temperature: a = 6.772 Å, b = 12.726 Å, c = 13.392 Å and β = 120.10° (Krämer, Acta Crystallographica B 31, 234, 1975; COD 2106366). The relaxed volume is 8.7% larger. In the measured cell, the relaxed fractional coordinates put the farthest atom 0.30 Å from its measured place."], "notes_on_the_results": {"notes": ["Relaxed Sb₅O₇I: space group P2_1/c, 52 atoms in the primitive cell, 20.87 Å³ per atom, 5.19 g/cm³", "Neighbours: Sb1 has 3 O (1 at 1.95, 1 at 1.98 and 1 at 2.06 Å), 9 Sb at 3.42 to 4.45 Å and 2 I at 3.90 and 4.29 Å [6 more O at 2.96 to 4.37 Å]. Sb2 has 3 O (1 at 1.94, 1 at 1.95 and 1 at 2.04 Å), 6 Sb at 3.47 to 4.01 Å and 2 I at 4.12 and 4.14 Å [5 more O at 3.16 to 3.88 Å]. Sb3 has 3 O (1 at 1.97, 1 at 2.00 and 1 at 2.01 Å), 3 Sb (1 at 3.33, 1 at 3.47 and 1 at 3.61 Å) and 2 I at 3.65 and 3.67 Å [2 more O at 3.38 to 3.73 Å]. Sb4 has 3 O (1 at 1.95, 1 at 1.98 and 1 at 1.99 Å), 3 Sb (1 at 3.42, 1 at 3.58 and 1 at 3.63 Å) and 2 I at 3.74 and 4.12 Å [5 more O at 3.13 to 4.10 Å]. Sb5 has 4 O (3 at 1.94 to 2.11 and 1 at 2.63 Å), 4 Sb at 3.33 to 3.63 Å and 1 I at 3.78 Å [3 more O at 3.28 to 3.62 Å]. O1, O4, O5, O6 and O7 have 2 Sb at 1.94 to 2.00 Å (114 to 137° apart). O2 has 3 Sb (1 at 1.98, 1 at 2.01 and 1 at 2.63 Å, the nearest two 130° apart). O3 has 3 Sb (1 at 2.04, 1 at 2.06 and 1 at 2.11 Å). I has 9 Sb at 3.65 to 4.29 Å.", "Formation energy: −1.185 eV per atom, from rhombohedral Sb (space group R-3m), O₂ molecules and solid I₂ (space group Cmce).", "Magnetism: no moments.", "r²SCAN had relaxed the crystal to 20.00 Å³ per atom.", "Band gap (HSE06): no result, since the search for the band edges couldn't be completed."]}, "run_times": {"this_calculation": ["The learned potential PET-MAD, first guess at the structure, which DFT may not use (52 atoms): 21 s on 4 vCPUs (AMD EPYC).", "VASP, r²SCAN single point, 3 runs (52 atoms): from 9.8 min (2 k-points) to 40 min (24 k-points) on 16 vCPUs, summing to 74 min.", "The learned potential PET-OMat, finite-difference Hessian to precondition DFT's relaxation, 3 runs (52 atoms): 16 to 22 s each on 4 vCPUs, summing to 58 s.", "VASP, r²SCAN relaxation (52 atoms, 6 k-points, 8 steps): 1.7 h on 16 vCPUs (AMD EPYC).", "VASP, r²SCAN relaxation (52 atoms, 24 k-points, 5 steps): 69 min on 32 vCPUs (Intel Xeon).", "VASP, HSE06 relaxation (52 atoms, 2 k-points, 12 steps): 6.3 h on 32 vCPUs (AMD EPYC).", "VASP, r²SCAN single point with band energies (52 atoms, 8 k-points, bands at 109 k-points): 4.9 h on 16 vCPUs (AMD EPYC).", "Together these used 364 vCPU-hours."]}}